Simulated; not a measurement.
{"formula": "Sc3Si", "space_group": "P4_2/n", "property": "electric field gradients and quadrupole couplings", "method": {"name": "r²SCAN", "program": "dft", "known_error": "In our tests on 74 crystals, none a known magnet or with a U, 83 quadrupole couplings lay typically 10% from the measured ones, but small ones can be far off, and in four salts with nearly degenerate d orbitals Fe's Mössbauer splittings were mostly 1.6 to 3 times too large."}, "notes": ["The gradients are for atoms at rest. Vzz is the tensor's principal value of largest size. A coupling is the size of eQVzz/h, for the isotope's tabulated quadrupole moment Q (Stone, IAEA, INDC(NDS)-0833, 2021). A site's number counts its element's sites in the structure's order.", "The gradients are those of the magnetic state, whose order, uneven filling of the orbitals or slight distortion can give a site a gradient or an asymmetry that the structure's symmetry forbids. Where it makes a site's atoms differ, the largest is given. An NQR line leaves out the hyperfine field of that order, which would split it."], "caution": "Some of these results are doubtful; see the notes after them.", "structure": {"origin_choice": 2, "cell": {"a": 11.06, "c": 5.64}, "sites": [["Sc", "8g", 0.034, 0.5834, 0.2279], ["Sc", "8g", 0.1114, 0.2106, 0.0313], ["Sc", "8g", 0.1344, 0.6651, 0.7147], ["Si", "8g", 0.0484, 0.2006, 0.5341]], "relaxed_in": "r²SCAN", "starting_structure": "a calculated one from the Alexandria database"}, "values": {"sites": {"Sc1": {"Vzz_1e21_V_per_m2": -2.09, "asymmetry": 0.69, "Vzz_axis": "at 18° to its shortest bond (to Si)", "isotope": "45Sc", "quadrupole_coupling_size_MHz": 11.1, "highest_NQR_line_MHz": 2.26}, "Sc2": {"Vzz_1e21_V_per_m2": -1.92, "asymmetry": 0.67, "Vzz_axis": "at 63° to its shortest bond (to Si)", "isotope": "45Sc", "quadrupole_coupling_size_MHz": 10.2, "highest_NQR_line_MHz": 2.08}, "Sc3": {"Vzz_1e21_V_per_m2": 2.43, "asymmetry": 0.58, "Vzz_axis": "towards a neighbouring Sc", "isotope": "45Sc", "quadrupole_coupling_size_MHz": 12.9, "highest_NQR_line_MHz": 2.67}, "Si": {"Vzz_1e21_V_per_m2": -0.86, "asymmetry": 0.63}}}, "ground_state": {"method": "r²SCAN", "program": "dft", "energy_above_hull_meV_per_atom": 36, "magnetic_order": "ferromagnetic", "kind_of_order_is_decided_in_this_method": false}, "notes_on_the_results": {"notes": ["At Si, a coarser mesh of k-points may change the gradient by up to a quarter, or by 0.04 × 10²¹ V/m² where it is small.", "The remaining notes are on the crystal's structure and ground state.", "The magnetic order is undecided, since the lowest states are too close to rank with confidence. DFT often gives a metal weak moments that the real one lacks, so this one's may not be real."]}, "run_times": {"this_property": ["r²SCAN single point with electric field gradients, 2 runs (32 atoms, spin-polarised): 62 s (72 k-points) and 1.9 min (160 k-points) on 16 vCPUs (AMD EPYC)."]}}